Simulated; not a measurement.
{"property": "formation energy and charge levels of a defect in a 2D semiconductor or insulator", "host": "monolayer WS₂ (2H) under 4% biaxial tension", "formula": "WS2", "defect": "an adatom of Sb", "symbol": "Sb_ad", "series": ["Adatoms on monolayer WS₂ under 4% biaxial tension, with what is put in changing", "Sb_ad in monolayer WS₂, with the biaxial strain changing"], "method": "Plane-wave PAW DFT in our DFT code, on a free-standing monolayer that repeats only in its plane, with no symmetry and no vibrations. r²SCAN+rVV10 made 97 rough relaxations in a cell of 48 sites at one k-point, from different sites, remade bonds, random moves and net spins, and from the lowest neutral shapes among 120 relaxations in a learned potential. The search had no starts from the learned potential PET-MAD. In 3,051 other cases its starts gave a neutral form over 0.1 eV (4% of a typical gap) below the other first starts' in 1.0%, and such a form of another defect in 2.4%. That test covered only neutral states. r²SCAN+rVV10 relaxed the lowest few at each charge in the main cell of 108 sites at Γ, and HSE06, which has no dispersion here, relaxed the lowest few of those, and each charge's shape at the next. r²SCAN+rVV10 also tried HSE06's lowest. rev-vdW-DF2 relaxed only r²SCAN+rVV10's lowest, or failing that HSE06's. Each of these three functionals has its own lattice, which is strained and held. Forces were brought under 0.025 eV/Å. The charges from −2 to +2 were tried. The screened hybrid is a single point on HSE06's structure. It is r²SCAN with a share of exact exchange that follows the sheet's calculated screening, from 6% at short range to 100% at long range. Spin–orbit coupling is only in the values that name it, which are single points with any moment along the normal. Each listed charge's lowest state in the main cell was tested by our DFT code's search for lower electronic states. A charged cell is corrected to a lone defect by our own form of the dielectric-slab correction (after Komsa and others, Phys. Rev. X 4, 031044), with r²SCAN+rVV10's static polarisabilities and the far atoms' potentials.", "lab_check_and_known_error": "This kind missed its lab check for levels, sites and ionisation energies, and passed it for the type of doping. The levels were measured by tunnelling in Mo and W dichalcogenides on substrates, while these sheets are free, and are themselves uncertain by 0.1 to 0.35 eV. With spin–orbit shifts added, HSE06's one-electron levels missed 21 measured depths by 0.30 eV on average (14% of the gap, against a mark of 10%), mostly by being shallower, and ordered 87% of clearly different pairs rightly. Its charge transition levels missed 12 by 0.29 eV (15%), the screened hybrid's by 0.27 (14%), and both ordered only 55% rightly. HSE06 had the measured type of doping in 24 of 26 cases, and the site, shape or spin in 10 of 14, some of them measured on thicker crystals, and two hosts' ionisation energies missed by 3% on average. Before doubtful measurements were set aside those were 25 of 29, 10 of 15 and, for three hosts, 6%. No formation energy was checked against a measurement. In r²SCAN+rVV10, and mostly in Mo and W dichalcogenides, a cell about twice as large moved formation energies and levels by 0.02 eV on average (under 1% of the mean energy or gap), though a shallow carrier's can move by 0.2. In that functional VASP repeated 49 formation energies to 0.02 eV on average (0.7% of their mean size), and 99 levels to under 0.01 eV (0.3% of the gap). In 59 cases from across this kind, a search with three times the starts found an HSE06 state that was over 0.1 eV lower (4% of a typical gap) at 10 of 195 charges, by up to 0.85 eV, though at none in a Mo or W dichalcogenide.", "definitions": "A defect counts as named while its guests stay near their sites and no other atom leaves its own by most of a bond. Other defects of the same atoms, such as swaps, weren't searched in full. Charge transition levels are thermodynamic, between the lowest shapes and spins found at each charge, and include the weakly screened energy of charging a sheet in vacuum. Of the band gaps, only the screened hybrid's and G₀W₀'s have that energy too, so a level just beyond another method's edge (a negative depth) can be inside a free sheet's gap. The screened hybrid's depths can be a few tenths of an eV too large, as its gap is mostly wider than G₀W₀'s and lacks spin–orbit coupling. A substrate or a dielectric would narrow the gap, and make donors and acceptors shallower. A carrier spreads over the cell if its mean weight on the outer half of the atoms is over 60% of that on all. A charge that is only such a carrier isn't counted, and a method that doesn't hold a charge has no value for its levels. A defect that is positive at mid-gap acts as a donor, and one that is negative as an acceptor, while a neutral one may still be a deep trap. There two charges are given where a level lies within 0.1 eV, and a neutral defect's spread carrier counts as given up. The screening length is 2π times the in-plane polarisability. One-electron levels are Kohn–Sham eigenvalues above that method's valence band, aligned by the far atoms with no charge correction. They're among the ten bands on either side of the last filled one, less those that spread over the cell. Without spin or spin–orbit coupling each holds two electrons. HSE06's solid reservoirs have r²SCAN+rVV10's cells, which are scaled to its own minimum unless they hold layers, chains or molecules. In a limit that is rich in one of the host's elements, the monolayer sets the other's, and no further compound is considered. A method in which the monolayer is unstable against its elements has no such limits. Heights count from the bent sheet, and nearest atoms are in Å from the defect's middle, with z along the normal. Moments are Hirshfeld's. A small v is a vacancy.", "notes": ["Sb_ad(0) is counted, in r²SCAN+rVV10 and the runs that start from it, with another shape. There: One Sb lies 3.08 Å beyond the sheet's outer plane of atoms, in a hollow, with 3 S at 3.62 Å. No covalent bond's length joins the Sb to the sheet.", "At the charge +2, HSE06 didn't hold a further hole at the defect.", "At the charge -1, r²SCAN+rVV10 didn't hold a further electron at the defect.", "At the charge -2, r²SCAN+rVV10 didn't hold a further electron at the defect."], "host_values": {"lattice_constants_Å": {"HSE06": [3.285], "r²SCAN+rVV10": [3.297], "rev-vdW-DF2": [3.3]}, "bonds_in_HSE06_Å": {"W–S": [2.43]}, "band_gap_eV": {"HSE06": 1.38, "screened hybrid": 1.91, "r²SCAN+rVV10": 1.02, "rev-vdW-DF2": 1.01, "r²SCAN+rVV10 with spin–orbit coupling": 0.99}, "valence_band_from_the_vacuum_eV": {"HSE06": -5.89, "screened hybrid": -6.17, "r²SCAN+rVV10": -5.69, "rev-vdW-DF2": -5.74, "r²SCAN+rVV10 with spin–orbit coupling": -5.67}, "static_screening_length_in_r²SCAN+rVV10_Å": 41.2, "formation_energy_eV_per_formula_unit": {"HSE06": -2.58, "r²SCAN+rVV10": -2.39, "rev-vdW-DF2": -2.34}}, "formation_energy_when_neutral_eV": {"caution": "Some of these results are doubtful; see the notes after them.", "from solid Sb (R-3m)": {"HSE06": 2.46, "r²SCAN+rVV10": 2.56, "rev-vdW-DF2": 2.63}, "notes_on_the_results": {"caution": ["At the charge 0, r²SCAN+rVV10 has another shape or spin than HSE06, and rev-vdW-DF2 starts from that."]}}, "energy_released_as_the_free_neutral_atom_joins_the_sheet_eV": {"HSE06": 0.03, "r²SCAN+rVV10": 0.24, "rev-vdW-DF2": 0.3}, "charge_with_the_Fermi_level_at_mid_gap": {"HSE06": "0", "screened hybrid": "0", "r²SCAN+rVV10": "0", "rev-vdW-DF2": "0"}, "charges_stable_within_the_gap": {"HSE06": [1, 0], "screened hybrid": [1, 0]}, "charge_transition_levels": [{"transition": "(+1/0)", "caution": "Some of these results are doubtful; see the notes after them.", "from_the_vacuum_eV": {"HSE06": -5.53, "screened hybrid": -5.51, "r²SCAN+rVV10": -5.45, "rev-vdW-DF2": -5.48, "r²SCAN+rVV10 with spin–orbit coupling": -5.48}, "above_the_valence_band_eV": {"HSE06": 0.35, "screened hybrid": 0.66, "r²SCAN+rVV10": 0.24, "rev-vdW-DF2": 0.26, "r²SCAN+rVV10 with spin–orbit coupling": 0.19}, "below_the_conduction_band_eV": {"HSE06": 1.03, "screened hybrid": 1.25, "r²SCAN+rVV10": 0.77, "rev-vdW-DF2": 0.75, "r²SCAN+rVV10 with spin–orbit coupling": 0.79}, "notes_on_the_results": {"caution": ["At the charge 0, r²SCAN+rVV10 has another shape or spin than HSE06, and rev-vdW-DF2 starts from that."]}}], "agreement_of_the_methods": "HSE06, r²SCAN+rVV10 and rev-vdW-DF2 agree on the sign of the formation energy from the elements, and span 0.17 eV, or 6% of the largest. HSE06, screened hybrid, r²SCAN+rVV10 and rev-vdW-DF2 agree on its charge at mid-gap. From the vacuum, the 4 functionals' (+1/0) levels span 0.08 eV, or 6% of HSE06's gap.", "states": [{"charge": 1, "method": "HSE06", "net_spin_μB": 2, "structure": "One Sb lies 2.43 Å beyond the sheet's outer plane of atoms, in line with a site of S along the normal, with 1 S at 2.49 Å.", "largest_moments_μB": ["Sb 1.77", "S 0.05"], "Bader_charges_e": ["Sb +0.64"], "one_electron_levels_in_the_gap_eV": {"HSE06": ["1.05 (×2): down, empty, 72% on Sb, 16% on S, 11% on W"], "r²SCAN+rVV10 with spin–orbit coupling": ["0.46: empty", "0.82: empty"]}, "charge_correction_eV": 0.9, "nearest_atoms": ["Sb 0.00 0.00 3.96", "S 0.00 0.01 1.47", "S -1.65 -2.86 1.53", "S 1.65 -2.86 1.53", "S -3.31 0.01 1.53", "S 3.31 0.01 1.53", "S 1.65 2.87 1.53", "S -1.65 2.87 1.53"]}, {"charge": 0, "method": "HSE06", "net_spin_μB": 3, "structure": "One Sb lies 3.60 Å beyond the sheet's outer plane of atoms, in a hollow, with 3 S at 4.07 Å. No covalent bond's length joins the Sb to the sheet.", "largest_moments_μB": ["Sb 2.87"], "Bader_charges_e": ["Sb +0.03"], "one_electron_levels_in_the_gap_eV": {"HSE06": [], "r²SCAN+rVV10 with spin–orbit coupling": ["0.04: filled", "0.15: filled"]}, "nearest_atoms": ["Sb 0.00 0.00 5.12", "S -1.64 0.94 1.52", "S 1.65 0.94 1.52", "S 0.00 -1.91 1.52", "S 0.00 3.78 1.52", "S -3.28 -1.91 1.52", "S 3.29 -1.91 1.52"], "next_states_found": [{"higher_by_eV": {"HSE06": 0.28}, "net_spin_μB": 1, "structure": "One Sb lies 2.41 Å beyond the sheet's outer plane of atoms, in line with a site of S along the normal, with 1 S at 2.43 Å."}]}], "lowest_neutral_shapes_of_the_search": [{"method": "r²SCAN+rVV10, roughly, in the small cell", "above_the_lowest_eV": 0.0, "net_spin_μB": 3, "structure": "One Sb lies 3.07 Å beyond the sheet's outer plane of atoms, in a hollow, with 3 S at 3.61 Å. No covalent bond's length joins the Sb to the sheet."}, {"method": "r²SCAN+rVV10, roughly, in the small cell", "above_the_lowest_eV": 0.11, "net_spin_μB": 1, "structure": "One Sb lies 2.39 Å beyond the sheet's outer plane of atoms, in line with a site of S along the normal, with 1 S at 2.41 Å."}, {"method": "r²SCAN+rVV10, roughly, in the small cell", "above_the_lowest_eV": 0.44, "net_spin_μB": 1, "structure": "One Sb lies 2.79 Å beyond the sheet's outer plane of atoms, in a hollow, with 3 S at 3.34, 3.38 and 3.40 Å. No covalent bond's length joins the Sb to the sheet."}], "run_times": ["r²SCAN+rVV10 single point in our DFT code (48 atoms): 14 s on 4 vCPUs (AMD EPYC).", "r²SCAN+rVV10 rough relaxations of the search, up to eight in turn, in our DFT code, 20 runs (49 atoms): 57 to 6,104 s each on 4 vCPUs (AMD EPYC 9755).", "relaxations with a learned potential, and not DFT (49 atoms): 2 s on one shared H100.", "r²SCAN+rVV10 single point in our DFT code, 4 runs (108 to 109 atoms): 31 to 111 s each on 16 vCPUs (AMD EPYC, AMD EPYC 9755, Intel Xeon).", "r²SCAN+rVV10 relaxation in our DFT code, 10 runs (109 atoms): 109 to 7,140 s each on 16 vCPUs (AMD EPYC 9755, Intel Xeon 6975P-C).", "HSE06 single point in our DFT code (108 atoms): 100 s on 16 vCPUs (AMD EPYC).", "HSE06 relaxation in our DFT code, 6 runs (109 atoms): 15 to 38 s each on one H100.", "HSE06 search for a lower electronic state in our DFT code, 2 runs (109 atoms): 27 to 35 s each on one H100.", "r²SCAN+rVV10 search for a lower electronic state in our DFT code, 2 runs (109 atoms): 246 to 341 s each on 16 vCPUs (AMD EPYC 9755).", "screened hybrid single point in our DFT code (108 atoms): 735 s on 16 vCPUs (AMD EPYC).", "screened hybrid single point with a search for a lower electronic state in our DFT code, 2 runs (109 atoms): 62 to 83 s each on one H100.", "rev-vdW-DF2 single point in our DFT code (108 atoms): 43 s on 16 vCPUs (Intel Xeon).", "rev-vdW-DF2 relaxation with a search for a lower electronic state in our DFT code, 2 runs (109 atoms): 193 to 246 s each on 16 vCPUs (AMD EPYC 9755).", "r²SCAN+rVV10 spin–orbit single point in our DFT code (108 atoms): 14 s on one H100.", "r²SCAN+rVV10 spin–orbit single point with a search for a lower electronic state in our DFT code, 2 runs (109 atoms): 26 to 27 s each on one H100."]}